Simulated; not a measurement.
{"formula": "V2W4Mo3", "space_group": "P-3m1", "property": "plasma frequency and Fermi velocity", "method": {"name": "r²SCAN", "program": "The DFT code and BoltzTraP2 26.3.1", "known_error": "In our tests on 28 metals, its plasma frequencies missed the measured ones by 13% in the median and were mostly too high, most of all in the magnets Fe and FeSn, at 1.7 and 2.6 times the measured."}, "notes": ["BoltzTraP2 interpolated the bands from 3480 irreducible k-points. The sums over the Fermi surface are at 300 K, without spin–orbit coupling. The plasma frequency is Drude's, unscreened. All electrons are taken to have one mean free path λ, which isn't calculated. Correlations that make electrons heavier are left out."], "values": {"plasma_frequency_eV": 6.47, "rms_fermi_velocity_1e5_m_per_s": 7.53, "resistivity_times_mean_free_path_1e-16_ohm_m2": 9.48, "lowest_plasma_frequency_eV": 6.22, "highest_plasma_frequency_eV": 6.6, "resistivity_times_mean_free_path_along_best_axis_1e-16_ohm_m2": 9.27, "resistivity_times_mean_free_path_along_worst_axis_1e-16_ohm_m2": 9.91}, "structure": {"cell": {"a": 4.412, "c": 8.103}, "sites": [["V", "2d", "1/3", "2/3", 0.2223], ["W", "2c", 0, 0, 0.3314], ["W", "2d", "1/3", "2/3", 0.8884], ["Mo", "1a", 0, 0, 0], ["Mo", "2d", "1/3", "2/3", 0.5559]], "relaxed_in": "r²SCAN", "starting_structure": "a calculated one from the Alexandria database"}, "ground_state": {"method": "r²SCAN", "program": "dft", "energy_above_hull_meV_per_atom": 17, "magnetic_order": "none"}, "notes_on_the_results": {"notes": ["The plasma frequency is 6.60 eV in the ab plane and 6.22 along c, with a root mean square of 6.47. On their own k-mesh, these sums have 0.43 states per eV and atom at the Fermi level.", "The resistivity times λ is 9.27 × 10⁻¹⁶ Ω m² in the ab plane and 9.91 along c, with a harmonic mean of 9.48."]}, "run_times": {"this_property": ["r²SCAN single point with band energies (9 atoms, 375 k-points, bands at 76 k-points): 16 s on 4 vCPUs (AMD EPYC).", "r²SCAN single point with band energies, 10 runs (9 atoms, 375 k-points): from 9 s (bands at 192 k-points) to 25 s (bands at 1,258 k-points) on 16 vCPUs (AMD EPYC), summing to 2.6 min.", "BoltzTraP2, band interpolation and Boltzmann transport, 4 runs (9 atoms): from 10 s (5 bands, 76 irreducible k-points) to 25 s (6 bands, 1,258 irreducible k-points) on 4 vCPUs (Intel Xeon), summing to 67 s.", "BoltzTraP2, band interpolation and Boltzmann transport (9 atoms, 6 bands, 3,480 irreducible k-points): 77 s on 32 vCPUs (AMD EPYC).", "Together these used 89 vCPU-minutes."]}}